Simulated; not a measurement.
{"formula": "SnSi(PO4)2", "space_group": "C2/m", "property": "large polarons", "method": {"name": "r²SCAN, by Fröhlich's model and Feynman's solution of it, from the band masses, the Born charges and the vibrations at Γ", "program": "dft", "known_error": "In our tests on six simple semiconductors and halides, the electrons' coupling lay within 20% of the value that follows from measurements in five (listed by Devreese, arXiv:cond-mat/0004497) and was half of it in CuCl (whose measured phonon we took from memory), and holes, edges of d or f bands and compounds of Pb, Bi or Po weren't tested."}, "notes": ["Spin–orbit coupling is left out. Where an edge is made of the levels of Sn, other than s levels, it can change that carrier's mass severalfold, and the other values change with the mass.", "Masses are in electron masses, at the polar phonons' energy from each band edge, and α is the Fröhlich coupling. The model leaves out short-range forces, which can trap a carrier whatever its α.", "Here k is in the reciprocal vectors of the cell that is given.", "The remaining notes are on the crystal's structure and ground state.", "The gap in r²SCAN is typically 20 to 30% too narrow, by our tests."], "caution": "Some of these results are doubtful; see the notes after them.", "values": {"electron_frohlich_coupling": null, "electron_polaron_binding_meV": null, "electron_polaron_mass_m_e": null, "hole_frohlich_coupling": null, "hole_polaron_binding_meV": null, "hole_polaron_mass_m_e": null, "mean_longitudinal_polar_phonon_meV": null}, "structure": {"cell": {"a": 7.768, "b": 4.988, "c": 7.259, "beta": 93.33}, "sites": [["Sn", "2a", 0, 0, 0], ["Si", "2c", 0, 0, 0.5], ["P", "4i", 0.3625, 0, 0.7018], ["O", "4i", 0.2191, 0, 0.5504], ["O", "4i", 0.3076, 0, 0.8981], ["O", "8j", 0.0237, 0.2477, 0.3245]], "relaxed_in": "r²SCAN", "starting_structure": "a calculated one from the Alexandria database"}, "ground_state": {"method": "r²SCAN", "program": "dft", "energy_above_hull_meV_per_atom": 48, "magnetic_order": "none"}, "notes_on_the_results": {"notes": ["A vibration at Γ is imaginary, at 86i cm⁻¹, so the crystal would distort. That vibration's kinetic energy is 61% Sn and 28% O.", "ε∞ is 3.33. What follows is for the undistorted crystal, and leaves out any vibration that stays imaginary with the long wave's own field. By the others, 1/ε∞ − 1/ε₀, as a mean over directions, is 0.414, which is over 1/ε∞, as it can be only in an unstable crystal. The longitudinal polar modes that screen most lie between 2 and 144 meV. One mean stands for them only roughly. Of all this, only ε∞ counts as a value.", "Electrons, at the zone-boundary point k = (0.5, 0.5, 0): the conductivity mass is 1.3, and α uses ⟨√m⟩² = 1.4. Summed over the polar modes, α is 17.73, and with a mean phonon of 18 meV the length √(ħ/2mω) is 12.0 Å. The polaron is bound by 660 meV, and its mass is 3500. With the band's anisotropy, the coupling is taken to add to the polaron's mass as α = 19.77 would in a round band. By direction and band, the masses run from about 0.85 to 3.5 or more, so one mass stands for them only roughly. The polaron's binding and mass are unsure, since so strongly coupled a carrier may well trap itself and hop, which a large polaron's model doesn't describe. Another valley at the zone-boundary point k = (0, 0, 0.5), 0.07 eV further from the gap, is left out. None of these numbers for the electrons counts as a value, since the crystal would distort.", "Holes, at a point near k = (0.38, 0.49, −0.43): the conductivity mass is 3.5, and α uses ⟨√m⟩² = 3.8. Summed over the polar modes, α is 28.85, and with a mean phonon of 18 meV the length √(ħ/2mω) is 7.5 Å. The polaron is bound by 1660 meV, and its mass is 59000. By direction and band, the masses run from about 2.4 to 8.4 or more, so one mass stands for them only roughly. The polaron's binding and mass are unsure, since so strongly coupled a carrier may well trap itself and hop, which a large polaron's model doesn't describe. None of these numbers for the holes counts as a value, since the crystal would distort."]}, "run_times": {"this_property": ["r²SCAN DFPT Γ-point phonons, permittivity and Born charges with their ground state (12 atoms, 75 k-points, further k-points of its own for the field's response): 15 s on 16 vCPUs (Intel Xeon).", "r²SCAN single point with band energies, 2 runs (12 atoms, 75 k-points): 6 s (bands at 189 k-points) and 6 s (bands at 393 k-points) on 16 vCPUs (Intel Xeon).", "r²SCAN single point with band energies, 4 runs (12 atoms, 75 k-points): from 13 s to 17 s (both of those: bands at 16 k-points) on 4 vCPUs (Intel Xeon), summing to 59 s.", "Together these used 11 vCPU-minutes."]}}